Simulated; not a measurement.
{"formula": "Sr2PdH4", "space_group": "Pnma", "property": "phonon spectrum", "method": {"name": "harmonic phonons by finite displacements in r²SCAN", "program": "The DFT code for the forces and phonopy 4.13 for the interpolation, with our own scripts for the force constants and sums", "known_error": "In our tests of r²SCAN on insulators without moments, the highest optical frequency at Γ, without any longitudinal shift, was typically 1.3% from the measured one (91 crystals) and the entropy at 298 K 1.2% (62), with nine in ten within about 6 and 4%, but one soft polar mode was 30% too low."}, "notes": ["The force constants are from frozen waves at 8 distinct wavevectors, on a superlattice that is at least 10 Å across.", "The LO–TO splitting is from Born charges and ε∞ found by perturbation theory with r²SCAN.", "The sums over the modes are given whether or not the crystal survives to each temperature, and leave out anharmonicity and thermal expansion.", "An instability between the calculated wavevectors could be missed, as could a weak one to a uniform strain.", "The Debye temperature is that of a Debye spectrum with the same mean frequency, and can lie far from the usual one, which rests on the sound waves.", "The dispersion's lines are in the reciprocal axes of the conventional cell, and run from Γ up to the wave that doubles the primitive cell. A point with * is interpolated, which is least sure for the lowest branches, and can make a real mode imaginary. At ζ = 0 the longitudinal modes have their shift for that direction.", "Wavevectors q are in the reciprocal axes of the conventional cell.", "The remaining notes are on the crystal's structure and ground state.", "The gap in r²SCAN is typically 20 to 30% too narrow, by our tests."], "structure": {"cell": {"a": 7.614, "b": 5.49, "c": 9.693}, "sites": [["Sr", "4c", 0.0102, 0.25, 0.1689], ["Sr", "4c", 0.3502, 0.25, 0.9081], ["Pd", "4c", 0.2602, 0.25, 0.5835], ["H", "4c", 0.1766, 0.25, 0.4107], ["H", "4c", 0.4908, 0.25, 0.6013], ["H", "8d", 0.1751, 0.5162, 0.6571]], "relaxed_in": "r²SCAN", "starting_structure": "a calculated one from the Materials Project"}, "values": {"has_imaginary_modes": false, "highest_frequency_cm-1": 1483, "optical_frequencies_at_gamma_cm-1": [59, 66, 67, 82, 82, 83, 88, 88, 89, 91, 97, 103, 103, 105, 106, 106, 108, 109, 112, 113, 113, 119, 120, 120, 123, 130, 136, 142, 142, 143, 149, 156, 160, 337, 354, 365, 382, 389, 389, 418, 426, 428, 444, 444, 462, 469, 487, 496, 496, 511, 538, 539, 547, 552, 555, 557, 557, 557, 574, 582, 587, 604, 608, 608, 613, 1247, 1255, 1261, 1263, 1305, 1309, 1331, 1331, 1392, 1394, 1399, 1399, 1471, 1473, 1475, 1483], "frequencies_at_zone_boundary_cm-1": {"q = (0, 0, 1/2)": [37, 37, 41, 41, 68, 68, 79, 79, 84, 84, 95, 95, 97, 97, 97, 97, 99, 99, 104, 104, 111, 111, 113, 113, 119, 119, 132, 132, 136, 136, 143, 143, 148, 148, 156, 156, 359, 359, 382, 382, 389, 389, 421, 421, 427, 427, 455, 455, 482, 482, 494, 494, 535, 535, 550, 550, 552, 552, 565, 565, 576, 576, 589, 589, 600, 600, 615, 615, 1254, 1254, 1270, 1270, 1307, 1307, 1333, 1333, 1393, 1393, 1399, 1399, 1472, 1472, 1481, 1481], "q = (1/2, 0, 0)": [47, 47, 52, 52, 68, 68, 80, 80, 83, 83, 86, 86, 92, 92, 97, 97, 102, 102, 105, 105, 114, 114, 120, 120, 126, 126, 132, 132, 133, 133, 137, 137, 144, 144, 155, 155, 343, 343, 381, 381, 400, 400, 433, 433, 453, 453, 454, 454, 479, 479, 494, 494, 520, 520, 542, 542, 550, 550, 562, 562, 576, 576, 592, 592, 605, 605, 615, 615, 1250, 1250, 1265, 1265, 1312, 1312, 1338, 1338, 1394, 1394, 1399, 1399, 1476, 1476, 1479, 1479], "q = (1/2, 0, 1/2)": [58, 58, 64, 64, 65, 65, 65, 65, 82, 82, 91, 91, 95, 95, 100, 100, 100, 100, 103, 103, 116, 116, 121, 121, 124, 124, 130, 130, 133, 133, 134, 134, 142, 142, 157, 157, 355, 355, 390, 390, 414, 414, 420, 420, 433, 433, 453, 453, 481, 481, 491, 491, 528, 528, 543, 543, 555, 555, 565, 565, 572, 572, 592, 592, 608, 608, 612, 612, 1253, 1253, 1266, 1266, 1314, 1314, 1335, 1335, 1394, 1394, 1399, 1399, 1477, 1477, 1478, 1478], "q = (1/2, 1/2, 0)": [62, 62, 62, 62, 77, 77, 77, 77, 86, 86, 86, 86, 94, 94, 94, 94, 105, 105, 105, 105, 117, 117, 117, 117, 121, 121, 121, 121, 140, 140, 140, 140, 156, 156, 156, 156, 380, 380, 380, 380, 400, 400, 400, 400, 473, 473, 473, 473, 505, 505, 505, 505, 553, 553, 553, 553, 563, 563, 563, 563, 584, 584, 584, 584, 619, 619, 619, 619, 1256, 1256, 1256, 1256, 1312, 1312, 1312, 1312, 1440, 1440, 1440, 1440, 1449, 1449, 1449, 1449], "q = (0, 1/2, 1/2)": [65, 65, 65, 65, 71, 71, 73, 73, 85, 85, 92, 92, 93, 93, 97, 97, 97, 97, 102, 102, 112, 112, 119, 119, 122, 122, 135, 135, 136, 136, 142, 142, 151, 151, 159, 159, 339, 339, 387, 387, 403, 403, 411, 411, 457, 457, 490, 490, 506, 506, 513, 513, 539, 539, 544, 544, 570, 570, 576, 576, 583, 583, 583, 583, 617, 617, 617, 617, 1253, 1253, 1259, 1259, 1311, 1311, 1314, 1314, 1437, 1437, 1440, 1440, 1447, 1447, 1450, 1450], "q = (1/2, 1/2, 1/2)": [65, 65, 65, 65, 76, 76, 76, 76, 83, 83, 83, 83, 95, 95, 95, 95, 103, 103, 103, 103, 114, 114, 114, 114, 128, 128, 128, 128, 143, 143, 143, 143, 152, 152, 152, 152, 365, 365, 365, 365, 412, 412, 412, 412, 472, 472, 472, 472, 508, 508, 508, 508, 554, 554, 554, 554, 569, 569, 569, 569, 575, 575, 575, 575, 619, 619, 619, 619, 1256, 1256, 1256, 1256, 1312, 1312, 1312, 1312, 1440, 1440, 1440, 1440, 1449, 1449, 1449, 1449], "q = (0, 1/2, 0)": [66, 66, 67, 67, 69, 69, 73, 73, 84, 84, 86, 86, 94, 94, 95, 95, 97, 97, 109, 109, 113, 113, 118, 118, 124, 124, 128, 128, 142, 142, 148, 148, 149, 149, 155, 155, 364, 364, 371, 371, 400, 400, 408, 408, 458, 458, 494, 494, 501, 501, 510, 510, 538, 538, 550, 550, 566, 566, 574, 574, 583, 583, 591, 591, 615, 615, 616, 616, 1253, 1253, 1258, 1258, 1312, 1312, 1312, 1312, 1437, 1437, 1438, 1438, 1447, 1447, 1451, 1451]}, "dispersion_cm-1": {"(ζ, 0, 0)": {"ζ = 0": [0, 0, 0, 59, 66, 67, 81, 82, 84, 88, 88, 89, 91, 97, 103, 103, 105, 106, 106, 108, 109, 113, 113, 116, 119, 120, 120, 123, 134, 142, 142, 143, 149, 151, 156, 160, 337, 354, 365, 382, 389, 389, 426, 428, 444, 444, 462, 469, 477, 487, 496, 497, 511, 539, 547, 552, 555, 557, 557, 557, 562, 582, 585, 587, 608, 608, 613, 615, 1247, 1255, 1263, 1269, 1305, 1309, 1331, 1351, 1392, 1394, 1399, 1399, 1473, 1473, 1475, 1483], "ζ = 1/4*": [25, 28, 45, 62, 63, 71, 72, 82, 83, 85, 87, 89, 92, 93, 98, 99, 103, 104, 106, 111, 115, 115, 116, 117, 122, 122, 123, 124, 136, 136, 140, 142, 146, 151, 154, 158, 337, 355, 364, 389, 392, 396, 427, 436, 441, 447, 458, 471, 473, 485, 495, 495, 513, 533, 544, 545, 551, 551, 558, 566, 568, 584, 586, 588, 606, 607, 614, 615, 1248, 1253, 1264, 1267, 1309, 1311, 1333, 1347, 1393, 1394, 1399, 1399, 1474, 1475, 1476, 1482], "ζ = 1/2": [47, 47, 52, 52, 68, 68, 80, 80, 83, 83, 86, 86, 92, 92, 97, 97, 102, 102, 105, 105, 114, 114, 120, 120, 126, 126, 132, 132, 133, 133, 137, 137, 144, 144, 155, 155, 343, 343, 381, 381, 400, 400, 433, 433, 453, 453, 454, 454, 479, 479, 494, 494, 520, 520, 542, 542, 550, 550, 562, 562, 576, 576, 592, 592, 605, 605, 615, 615, 1250, 1250, 1265, 1265, 1312, 1312, 1338, 1338, 1394, 1394, 1399, 1399, 1476, 1476, 1479, 1479]}, "(0, ζ, 0)": {"ζ = 0": [0, 0, 0, 59, 66, 67, 81, 82, 83, 88, 88, 89, 91, 97, 103, 103, 105, 106, 108, 109, 112, 113, 113, 119, 120, 120, 123, 130, 136, 138, 142, 142, 143, 149, 156, 160, 337, 354, 368, 382, 389, 389, 418, 426, 428, 444, 462, 467, 487, 491, 496, 497, 511, 538, 539, 547, 552, 555, 557, 557, 574, 582, 587, 604, 608, 608, 610, 613, 1247, 1255, 1261, 1263, 1305, 1309, 1331, 1331, 1392, 1399, 1399, 1420, 1471, 1473, 1475, 1483], "ζ = 1/4*": [38, 39, 61, 63, 68, 69, 72, 78, 84, 86, 90, 90, 94, 96, 97, 98, 99, 100, 107, 109, 109, 113, 116, 117, 122, 126, 128, 129, 139, 140, 144, 146, 147, 150, 151, 158, 349, 354, 377, 383, 392, 397, 411, 412, 440, 456, 479, 483, 495, 496, 504, 505, 527, 536, 539, 544, 558, 558, 564, 570, 580, 596, 598, 600, 601, 602, 608, 615, 1249, 1256, 1258, 1261, 1307, 1308, 1323, 1323, 1409, 1413, 1414, 1428, 1464, 1465, 1467, 1472], "ζ = 1/2": [66, 66, 67, 67, 69, 69, 73, 73, 84, 84, 86, 86, 94, 94, 95, 95, 97, 97, 109, 109, 113, 113, 118, 118, 124, 124, 128, 128, 142, 142, 148, 148, 149, 149, 155, 155, 364, 364, 371, 371, 400, 400, 408, 408, 458, 458, 494, 494, 501, 501, 510, 510, 538, 538, 550, 550, 566, 566, 574, 574, 583, 583, 591, 591, 615, 615, 616, 616, 1253, 1253, 1258, 1258, 1312, 1312, 1312, 1312, 1437, 1437, 1438, 1438, 1447, 1447, 1451, 1451]}, "(0, 0, ζ)": {"ζ = 0": [0, 0, 0, 59, 66, 67, 81, 82, 83, 88, 88, 89, 91, 97, 103, 103, 105, 106, 107, 108, 109, 112, 113, 119, 120, 120, 123, 130, 133, 136, 142, 142, 147, 149, 156, 161, 337, 354, 365, 382, 389, 413, 418, 426, 428, 444, 444, 462, 469, 487, 496, 497, 538, 539, 547, 552, 554, 555, 557, 557, 574, 582, 587, 588, 604, 608, 608, 613, 1247, 1261, 1263, 1275, 1305, 1309, 1331, 1335, 1392, 1394, 1399, 1399, 1471, 1473, 1479, 1483], "ζ = 1/4*": [20, 22, 37, 52, 58, 72, 82, 83, 85, 88, 89, 91, 93, 94, 101, 102, 102, 104, 105, 106, 110, 112, 113, 115, 119, 120, 129, 131, 132, 138, 141, 145, 146, 150, 156, 159, 343, 365, 370, 375, 388, 410, 415, 425, 427, 435, 450, 459, 474, 488, 494, 496, 536, 537, 548, 551, 553, 556, 558, 565, 571, 584, 585, 589, 602, 603, 610, 616, 1249, 1258, 1265, 1273, 1306, 1309, 1332, 1334, 1393, 1394, 1399, 1399, 1471, 1473, 1480, 1483], "ζ = 1/2": [37, 37, 41, 41, 68, 68, 79, 79, 84, 84, 95, 95, 97, 97, 97, 97, 99, 99, 104, 104, 111, 111, 113, 113, 119, 119, 132, 132, 136, 136, 143, 143, 148, 148, 156, 156, 359, 359, 382, 382, 389, 389, 421, 421, 427, 427, 455, 455, 482, 482, 494, 494, 535, 535, 550, 550, 552, 552, 565, 565, 576, 576, 589, 589, 600, 600, 615, 615, 1254, 1254, 1270, 1270, 1307, 1307, 1333, 1333, 1393, 1393, 1399, 1399, 1472, 1472, 1481, 1481]}}, "density_of_states": {"bin_width_cm-1": 100, "percent_of_modes": [19, 23, 0, 6, 11, 16, 5, 0, 0, 0, 0, 0, 5, 6, 9]}, "mean_frequency_cm-1": 497, "mean_frequency_by_element_cm-1": {"Sr": 111, "Pd": 104, "H": 788}, "debye_temperature_of_the_mean_frequency_K": 953, "widest_gap_cm-1": 628, "branch_groups": [{"branches": 36, "range_cm-1": [0, 161], "kinetic_energy_percent": {"Sr": 66, "Pd": 33}}, {"branches": 32, "range_cm-1": [337, 619], "kinetic_energy_percent": {"H": 99}}, {"branches": 4, "range_cm-1": [1247, 1275], "kinetic_energy_percent": {"H": 100}}, {"branches": 4, "range_cm-1": [1305, 1351], "kinetic_energy_percent": {"H": 100}}, {"branches": 8, "range_cm-1": [1392, 1483], "kinetic_energy_percent": {"H": 100}}], "zero_point_energy_meV_per_atom": 92.4, "vibrational_free_energy_meV_per_atom": {"50 K": 92, "100 K": 89, "200 K": 77, "298 K": 57, "600 K": -33, "1000 K": -204}, "vibrational_entropy_J_per_K_mol_atoms": {"50 K": 2.8, "100 K": 7.9, "200 K": 15.8, "298 K": 21.9, "600 K": 35.2, "1000 K": 46.6}, "isochoric_heat_capacity_J_per_K_mol_atoms": {"50 K": 5.4, "100 K": 9.3, "200 K": 13.8, "298 K": 16.7, "600 K": 21.1, "1000 K": 23.2}, "isochoric_specific_heat_at_298_K_J_per_g_K": 0.409, "mean_on_site_force_constant_N_per_m": {"Sr": 74, "Pd": 122, "H": 47}, "rms_displacement_along_one_axis_at_298_K_Å": {"Sr": 0.102, "Pd": 0.1, "H": 0.194}, "rms_displacement_along_one_axis_at_0_K_Å": {"Sr": 0.044, "Pd": 0.042, "H": 0.166}, "rms_displacement_by_axis_at_298_K_Å": {"Sr": {"a": 0.101, "b": 0.104, "c": 0.102}, "Pd": {"a": 0.099, "b": 0.1, "c": 0.1}, "H": {"a": 0.198, "b": 0.187, "c": 0.196}}}, "ground_state": {"method": "r²SCAN", "program": "dft", "energy_above_hull_meV_per_atom": 0, "magnetic_order": "none"}, "notes_on_the_results": {"notes": ["The optical frequencies at Γ are without the shift of the longitudinal modes, which takes none above the highest.", "The zone's boundary is listed only where a wave doubles the cell. The softest mode there has 60% of its kinetic energy on Sr and 39% on Pd, and moves the atoms mostly along a."]}, "run_times": {"this_property": ["r²SCAN single point (28 atoms, 64 k-points): 25 s on 4 vCPUs (AMD EPYC).", "r²SCAN single point, 109 runs: from 15 s (28 atoms, 64 k-points) to 50 s (56 atoms, 32 k-points) on 16 vCPUs (AMD EPYC), summing to 61 min.", "r²SCAN DFPT permittivity and Born charges with their ground state (28 atoms, 54 k-points, further k-points of its own for the field's response): 29 s on 16 vCPUs (AMD EPYC).", "phonopy, phonon spectrum and thermal properties from given force constants (28 atoms): 5 s on 4 vCPUs (AMD EPYC).", "phonopy, phonon density of states from given force constants (28 atoms): 2 s on 4 vCPUs (AMD EPYC).", "phonopy, phonon dispersion from given force constants (28 atoms): 2 s on 4 vCPUs (AMD EPYC).", "Together these used 16 vCPU-hours."]}}